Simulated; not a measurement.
{"formula": "Rb6CrF12", "space_group": "P-1", "property": "electric field gradients and quadrupole couplings", "method": {"name": "r²SCAN", "program": "dft", "known_error": "In our tests on 74 crystals, none a known magnet or with a U, 83 quadrupole couplings lay typically 10% from the measured ones, but small ones can be far off, and in four salts with nearly degenerate d orbitals Fe's Mössbauer splittings were mostly 1.6 to 3 times too large."}, "notes": ["The gradients are for atoms at rest. Vzz is the tensor's principal value of largest size. A coupling is the size of eQVzz/h, for the isotope's tabulated quadrupole moment Q (Stone, IAEA, INDC(NDS)-0833, 2021). A site's number counts its element's sites in the structure's order.", "The gradients are those of the magnetic state, whose order, uneven filling of the orbitals or slight distortion can give a site a gradient or an asymmetry that the structure's symmetry forbids. Where it makes a site's atoms differ, the largest is given. An NQR line leaves out the hyperfine field of that order, which would split it.", "The remaining notes are on the crystal's structure and ground state.", "r²SCAN can choose the wrong magnetic order, or give one to a crystal that really has none."], "caution": "The crystal's structure or ground state is in some doubt; see the notes after the results.", "values": {"sites": {"Rb1": {"Vzz_1e21_V_per_m2": -6.41, "asymmetry": 0.77, "Vzz_axis": "at 17° to its shortest bond (to F)", "isotope": "87Rb", "quadrupole_coupling_size_MHz": 20.7, "highest_NQR_line_MHz": 11.3}, "Rb2": {"Vzz_1e21_V_per_m2": 6.65, "asymmetry": 0.79, "Vzz_axis": "at 83° to its shortest bond (to F)", "isotope": "87Rb", "quadrupole_coupling_size_MHz": 21.5, "highest_NQR_line_MHz": 11.8}, "Rb3": {"Vzz_1e21_V_per_m2": 5.11, "asymmetry": 0.68, "Vzz_axis": "at 88° to its shortest bond (to F)", "isotope": "87Rb", "quadrupole_coupling_size_MHz": 16.5, "highest_NQR_line_MHz": 8.86}, "Cr": {"Vzz_1e21_V_per_m2": -11.5, "asymmetry": 0.1, "isotope": "53Cr", "quadrupole_coupling_size_MHz": 41.8, "highest_NQR_line_MHz": 20.9}, "F1": {"Vzz_1e21_V_per_m2": 10.5, "asymmetry": 0.02}, "F2": {"Vzz_1e21_V_per_m2": 25.5, "asymmetry": 0.0}, "F3": {"Vzz_1e21_V_per_m2": 8.93, "asymmetry": 0.63}, "F4": {"Vzz_1e21_V_per_m2": 8.73, "asymmetry": 0.72}, "F5": {"Vzz_1e21_V_per_m2": 25.5, "asymmetry": 0.04}, "F6": {"Vzz_1e21_V_per_m2": 0.91, "asymmetry": 0.68}}}, "structure": {"cell": {"a": 7.305, "b": 7.458, "c": 7.618, "alpha": 93.12, "beta": 107.08, "gamma": 98.99}, "sites": [["Rb", "2i", 0.1685, 0.6363, 0.2608], ["Rb", "2i", 0.2297, 0.1981, 0.521], ["Rb", "2i", 0.4629, 0.7355, 0.8825], ["Cr", "1a", 0, 0, 0], ["F", "2i", 0.0252, 0.0632, 0.773], ["F", "2i", 0.0916, 0.5897, 0.5979], ["F", "2i", 0.1082, 0.2332, 0.1014], ["F", "2i", 0.2391, 0.939, 0.0582], ["F", "2i", 0.4301, 0.8988, 0.5464], ["F", "2i", 0.4963, 0.5968, 0.2084]], "relaxed_in": "r²SCAN", "starting_structure": "a calculated one from the Alexandria database"}, "ground_state": {"method": "r²SCAN", "program": "dft", "energy_above_hull_meV_per_atom": 42, "magnetic_order": "ferrimagnetic", "kind_of_order_is_decided_in_this_method": false}, "notes_on_the_results": {"notes": ["The remaining notes are on the crystal's structure and ground state.", "The crystal's relaxation began in space group R-3 with 19 atoms in the primitive cell, and didn't keep that symmetry.", "The magnetic order is undecided, since the lowest states are too close to rank with confidence.", "Without a U, the gap in r²SCAN of a compound with moments on an open d shell can be several times too narrow."]}, "run_times": {"this_property": ["r²SCAN single point with electric field gradients (19 atoms, 120 k-points, spin-polarised): 6.6 min on 4 vCPUs (Intel Xeon)."]}}